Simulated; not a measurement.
{"formula": "Y3ZrZn2", "space_group": "P4/mmm", "property": "electric field gradients and quadrupole couplings", "method": {"name": "r²SCAN", "program": "dft", "known_error": "In our tests on 74 crystals, none a known magnet or with a U, 83 quadrupole couplings lay typically 10% from the measured ones, but small ones can be far off, and in four salts with nearly degenerate d orbitals Fe's Mössbauer splittings were mostly 1.6 to 3 times too large."}, "notes": ["The gradients are for atoms at rest. Vzz is the tensor's principal value of largest size. A coupling is the size of eQVzz/h, for the isotope's tabulated quadrupole moment Q (Stone, IAEA, INDC(NDS)-0833, 2021). A site's number counts its element's sites in the structure's order.", "The gradients are those of the magnetic state, whose order, uneven filling of the orbitals or slight distortion can give a site a gradient or an asymmetry that the structure's symmetry forbids. Where it makes a site's atoms differ, the largest is given. An NQR line leaves out the hyperfine field of that order, which would split it.", "The remaining notes are on the crystal's structure and ground state.", "r²SCAN can give a metal moments that are too large, or that the real one lacks, and can choose the wrong order."], "caution": "Some of these results are doubtful; see the notes after them.", "structure": {"cell": {"a": 3.512, "c": 11.886}, "sites": [["Y", "1a", 0, 0, 0], ["Y", "2g", 0, 0, 0.307], ["Zr", "1d", 0.5, 0.5, 0.5], ["Zn", "2h", 0.5, 0.5, 0.1526]], "relaxed_in": "r²SCAN", "starting_structure": "a calculated one from the Alexandria database"}, "values": {"sites": {"Y1": {"Vzz_1e21_V_per_m2": -0.29, "asymmetry": 0.0}, "Y2": {"Vzz_1e21_V_per_m2": -2.57, "asymmetry": 0.0}, "Zr": {"Vzz_1e21_V_per_m2": 2.39, "asymmetry": 0.0, "isotope": "91Zr", "quadrupole_coupling_size_MHz": 10.2, "highest_NQR_line_MHz": 3.05}, "Zn": {"Vzz_1e21_V_per_m2": -0.94, "asymmetry": 0.0, "Vzz_axis": "along c", "isotope": "67Zn", "quadrupole_coupling_size_MHz": 2.78, "highest_NQR_line_MHz": 0.835}}}, "ground_state": {"method": "r²SCAN", "program": "dft", "energy_above_hull_meV_per_atom": 69, "magnetic_order": "antiferromagnetic"}, "notes_on_the_results": {"notes": ["At Zn, a coarser mesh of k-points changes the gradient by 6%.", "At Y1, Y2 and Zr, a coarser mesh of k-points may change the gradient by up to a quarter, or by 0.04 × 10²¹ V/m² where it is small."]}, "run_times": {"this_property": ["r²SCAN single point with electric field gradients, 2 runs (12 atoms, spin-polarised): 17 s (648 k-points) and 29 s (294 k-points) on 16 vCPUs."]}}